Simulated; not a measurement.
{"formula": "Rh3Zn2Ga", "space_group": "Cmmm", "property": "plasma frequency and Fermi velocity", "method": {"name": "r²SCAN", "program": "The DFT code and BoltzTraP2 26.3.1", "known_error": "In our tests on 28 metals, its plasma frequencies missed the measured ones by 13% in the median and were mostly too high, most of all in the magnets Fe and FeSn, at 1.7 and 2.6 times the measured."}, "notes": ["The sums over the Fermi surface are at 300 K, without spin–orbit coupling. The plasma frequency is Drude's, unscreened. All electrons are taken to have one mean free path λ, which isn't calculated. Correlations that make electrons heavier are left out."], "caution": "Some of these results are doubtful; see the notes after them.", "values": {"plasma_frequency_eV": 6.22, "rms_fermi_velocity_1e5_m_per_s": 7.76, "resistivity_times_mean_free_path_1e-16_ohm_m2": 10.3, "lowest_plasma_frequency_eV": 6.1, "highest_plasma_frequency_eV": 6.36, "resistivity_times_mean_free_path_along_best_axis_1e-16_ohm_m2": 9.89, "resistivity_times_mean_free_path_along_worst_axis_1e-16_ohm_m2": 10.6}, "structure": {"cell": {"a": 4.225, "b": 12.677, "c": 5.974}, "sites": [["Rh", "4k", 0, 0, 0.2512], ["Rh", "8n", 0, 0.3317, 0.2543], ["Zn", "2b", 0.5, 0, 0], ["Zn", "2c", 0.5, 0, 0.5], ["Zn", "4i", 0, 0.1666, 0], ["Ga", "4j", 0, 0.1637, 0.5]], "relaxed_in": "r²SCAN", "starting_structure": "a calculated one from the Alexandria database"}, "ground_state": {"method": "r²SCAN", "program": "dft", "energy_above_hull_meV_per_atom": 1, "magnetic_order": "none"}, "notes_on_the_results": {"notes": ["The plasma frequency is 6.36 eV along a, 6.18 along c and 6.10 along b, with a root mean square of 6.22. On their own k-mesh, these sums have 0.33 states per eV and atom at the Fermi level.", "The resistivity times λ is 9.89 × 10⁻¹⁶ Ω m² along a, 10.4 along c and 10.6 along b, with a harmonic mean of 10.3.", "A check of the slopes at some points suggests that the interpolation makes the plasma frequency about 3% too low."]}, "run_times": {"this_property": ["r²SCAN single point with band energies, 23 runs (12 atoms, 270 k-points): from 9 s (bands at 99 k-points) to 44 s (bands at 1,218 k-points) on 16 vCPUs (AMD EPYC), summing to 11 min.", "BoltzTraP2, band interpolation and Boltzmann transport, 4 runs (12 atoms, 7 bands): from 9 s (99 irreducible k-points) to 27 s (1,530 irreducible k-points) on 4 vCPUs (AMD EPYC), summing to 62 s.", "BoltzTraP2, band interpolation and Boltzmann transport, 2 runs (12 atoms, 7 bands): 75 s (4,048 irreducible k-points) and 7.3 min (10,958 irreducible k-points) on 32 vCPUs (AMD EPYC).", "Together these used 7.5 vCPU-hours."]}}